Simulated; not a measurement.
{"step": "MoCp2Cl2* + Al(CH3)2* → MoCp2Cl* + Al(CH3)2Cl*", "abbreviations": {"Cp": "cyclopentadienyl, C5H5"}, "face": "Mo(110)", "about": "Part of a network of reactions for the thermal atomic layer deposition of Mo on itself. The slab was cut from the crystal at rev-vdW-DF2's lattice (a = 3.149 Å), and is 6.7 Å thick, with its lowest 50% of atoms held. In rev-vdW-DF2's tests of this slab with Cl, CO and an adatom, a finer k-mesh than the energies' moved an energy of adsorption by up to 0.03 eV (1.5%), a wider cell (where the site was the same) by 0.02 eV (0.8%), and more held layers by 0.02 eV (0.9%), where the percentages are of those energies' mean size. ", "method": "Plane-wave PAW DFT in our DFT code. rev-vdW-DF2 made the structures and vibrations, from starts that learned potentials proposed, and r²SCAN+rVV10, optB88-vdW and RPBE are single points on those structures. optB88-vdW is close kin to rev-vdW-DF2, so their agreement shows little, and RPBE has no dispersion, so it binds large fragments too weakly. A star marks what is adsorbed. Each fragment is alone in its cell on a clean face, where a film that grows is crowded and rough. Energies are electronic, with no zero-point energy unless they say so. The slab is Mo100, with its lowest 50 atoms held, in a cell of 1.75 nm² by 27.5 Å, with a dipole correction. Its k-mesh is 2×2 shifted for structures and 3×3 for energies, which are extrapolated from a Gaussian smearing of 0.2 eV. Each energy had a search for lower electronic states. rev-vdW-DF2's also tested for a magnet, and the other methods have spin only where it found one. Wavenumbers are with the slab held still, so by the reduced mass the stretch of a bond to one of its atoms is too low, by up to about half where that atom is much the lighter. Reactants and products are each at their lowest found, and apart, from runs that aren't among those timed here. For a metal complex that any cycle doses, a whole silane, H2, O2, O3 and N2O, that is only among the forms in which it lands from the gas. Atoms count as bonded within 1.22 times the sum of their covalent radii plus 0.1 Å, and hollows of different stacking aren't told apart.", "search": "The learned potential PET-MAD began 36 scans and 80 guesses with the bonds half made, and refined the lowest. Another learned potential climbed from 32 copies of the lowest tops. DFT tried 2 of the lowest paths, and a lower one may exist. Moves between sites and conformers are taken to be faster than the step. One calculator jumped between all these structures, which is the likely cause of any warning on its trajectory's energy.", "known_errors": ["Against 15 barriers of small molecules on Ru, Rh, Ir and NiAl, derived from measurements (three are those of functionals that match molecular beams, one of them RPBE), the mean absolute error was 0.41 eV (46% of the mean size) in rev-vdW-DF2, 0.50 (55%) in r²SCAN+rVV10, 0.35 (39%) in optB88-vdW and 0.16 (18%) in RPBE. On average rev-vdW-DF2 put the 7 from the gas 0.56 eV (77%) too low, the 5 splittings on the surface 0.29 eV (31%) too low and the 3 recombinations 0.28 eV (22%) too high. In rev-vdW-DF2, 29 differences between them of over 0.2 eV (0.87 on average) were 58% off, and 86% had the right sign. So rev-vdW-DF2 missed our pass mark (0.2 eV and 25%, with differences under 50% off and 85% right in sign). RPBE met it. Trends between faces are barely tested. No measured case had a halogen, a precursor or a large ligand, or was on Mo or a silicide.", "In all 26 whole reactions that were checked against tabulated enthalpies (of metal halides, carbonyls and RuO₄), all four methods put the way from the gaseous precursor to the film too far uphill, by a mean 1.6 to 1.9 eV a molecule (47% to 57% of the mean size). Their spread doesn't show this error, and how it's shared among the steps is unknown.", "A random 162 steps were searched again on PET-MAD alone, about three times as hard and from another seed. In rev-vdW-DF2 its top was over 0.1 eV lower (about 14% of a typical barrier) in 24, and that much higher in 11. Only 10 of the lower ones were converged saddles that lead to the products, and those were at most 0.5 eV lower.", "As a test of the program alone, VASP made r²SCAN+rVV10 single points on the same structures for 1099 steps of smaller fragments without spin. Its barriers differed from our DFT code's by a mean 0.004 eV (0.6% of their mean size), and by at most 0.03."], "outcome": "On the lowest proposed path DFT couldn't converge this step's saddle, so the barrier is only an estimate, which may be too high or too low. The top is no stationary point: DFT relaxed it with its reacting coordinates held where PET-MAD's path was highest, and with springs on any other bond within the adsorbate that was about to part. ", "reaction_energy_eV": {"rev-vdW-DF2": -2.86, "r²SCAN+rVV10": -3.05, "optB88-vdW": -2.69, "RPBE": -2.03, "range": "1.02 eV, 38% of their mean size (0.36 eV without RPBE)", "signs": "agree"}, "in_rev-vdW-DF2": {"apart": {"MoCp2Cl2*": "Mo to 1 Mo; C to 2 Mo (×2); C to 1 Mo (×3); H to 1 Mo; Cl to 2 Mo; Cl to 1 Mo", "Al(CH3)2*": "Al to 4 Mo; C to 1 Mo", "Al(CH3)2Cl*": "Al to 3 Mo; Cl to 1 Mo", "MoCp2Cl*": "Mo to 4 Mo; C to 2 Mo (×6); C to 1 Mo (×4); Cl to 3 Mo"}, "at_the_top": {"bonds_to_the_slab_Å": {"C12–Mo(s)": [2.27, 2.56], "C14–Mo(s)": [2.37, 2.39, 2.43], "C16–Mo(s)": [2.2], "C18–Mo(s)": [2.39, 2.55, 2.63], "C20–Mo(s)": [2.47], "Cl22–Mo(s)": [2.56, 2.75, 2.77], "Al24–Mo(s)": [2.68, 2.68, 2.96, 3.28], "C29–Mo(s)": [2.54]}, "own_bonds_Å": {"Mo1–C2": 2.3, "Mo1–C4": 2.25, "C2–C4": 1.43, "Mo1–C6": 2.28, "C4–C6": 1.44, "Mo1–C8": 2.36, "C6–C8": 1.43, "Mo1–C10": 2.36, "C2–C10": 1.43, "C8–C10": 1.42, "Mo1–C12": 2.36, "Mo1–C14": 2.23, "C12–C14": 1.55, "Mo1–C16": 2.09, "C14–C16": 1.56, "C16–C18": 1.51, "Mo1–C20": 2.35, "C12–C20": 1.49, "C18–C20": 1.51, "Mo1–Cl23": 2.39, "Al24–C25": 1.98, "Al24–C29": 2.05}, "bader_charge_e": -1.47, "bader_charges_e": {"Mo1": 1.36, "C2": -0.14, "C4": -0.13, "C6": -0.14, "C8": -0.1, "C10": -0.11, "C12": -0.4, "C14": -0.51, "C16": -0.35, "C18": -0.33, "C20": -0.26, "Cl22": -0.61, "Cl23": -0.6, "Al24": 1.53, "C25": -0.69, "C29": -0.74}, "work_function_eV": {"clean": 4.84, "with_it": 4.16}, "d_band_centre_of_the_bonded_atoms_when_clean_eV": -0.2, "largest_move_of_a_slab_atom_Å": 0.21, "wavenumbers_cm-1": "28 36 40 51 68 72 79 83 88 100 105 113 123 140 152 171 184 202 212 244 250 268 272 293 299 323 343 368 382 460 463 504 537 573 582 594 600 614 630 657 676 678 717 734 740 766 775 786 819 820 824 839 874 878 899 914 921 955 981 991 996 1047 1053 1071 1094 1104 1139 1146 1168 1202 1235 1246 1337 1338 1354 1371 1389 1400 1409 1414 2707 2805 2895 2916 2926 2958 2988 2993 3011 3012 3104 3122 3139 3148 3155 3166"}}, "notes": ["MoCp2Cl2* is taken as it lands from the gas, with no full bond from its Mo to the slab. A form with one may be much lower, and may be the one in which it lands on another face.", "Whatever has over nine atoms other than H is in a wider cell than the rest. Each energy is taken against its own cell's clean slab."], "doubts": ["Some of these results are doubtful; see the notes after them."], "notes_on_the_results": {"doubts": ["MoCp2Cl* has a ring that lies on the slab, and holds its Mo by only one carbon, so it's well on the way to splitting."]}, "run_times": ["a search for a fragment's poses with the learned potential PET-MAD (123 atoms): 696 s on 16 vCPUs (AMD EPYC).", "a search for a step's saddles with the learned potential PET-MAD (132 atoms): 4,109 s on 16 vCPUs (AMD EPYC).", "rev-vdW-DF2 search for a saddle and its ends in our DFT code, with the learned potential PET-MAD choosing the steps (132 atoms): 15,239 s on 16 vCPUs (AMD EPYC).", "rev-vdW-DF2 relaxation of a slab in our DFT code (100 atoms): 112 s on 16 vCPUs (AMD EPYC).", "rev-vdW-DF2 single point on a slab in our DFT code, with a search for lower electronic states, 2 runs (100 atoms): 46 to 698 s each on 16 vCPUs (AMD EPYC).", "r²SCAN+rVV10 single point on a slab in our DFT code, with a search for lower electronic states, 2 runs (100 to 132 atoms): 342 to 617 s each on 16 vCPUs (AMD EPYC).", "optB88-vdW single point on a slab in our DFT code, with a search for lower electronic states, 2 runs (100 to 132 atoms): 82 to 215 s each on 16 vCPUs (AMD EPYC).", "RPBE single point on a slab in our DFT code, with a search for lower electronic states, 2 runs (100 to 132 atoms): 78 to 157 s each on 16 vCPUs (AMD EPYC).", "searches for saddles and their ends with a learned potential, and not DFT (132 atoms): 28 s on one shared H100.", "a run of our DFT code that needed more memory (132 atoms): 317 s on 16 vCPUs (AMD EPYC).", "rev-vdW-DF2 single point on a slab in our DFT code, with a search for lower electronic states (132 atoms): 435 s on 32 vCPUs (AMD EPYC).", "rev-vdW-DF2 force constants of an adsorbate by finite differences in our DFT code, 6 runs (132 atoms): 1,461 to 2,480 s each on 16 vCPUs (AMD EPYC, Intel Xeon)."]}